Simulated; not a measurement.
{"series": "Reductive elimination of H–F from MHF5, in the gas", "what_changes": "the central atom, M", "about": "These values are gathered from the members' own records, and the series may have further members that aren't given here. A pair of members is compared in the methods that have both. The methods disagree on it if two put it in opposite orders, each by more than any stated margin, and it's otherwise too close to tell if one is within that margin. Signs are counted likewise. A percentage is null where the mean size is within the margin. Agreement between methods doesn't show that they're right.", "quantities": [{"quantity": "the reaction's enthalpy at 298 K, in kJ/mol", "methods_and_checks": ["Single points, in Gaussian bases, on PBE0-D3(BJ) structures, with shared vibrational and spin–orbit terms. CCSD(T) is in a triple-zeta basis, with MP2's correction to quadruple zeta. A member may never have been made. The check that follows covers only the members that are marked as within it. On 16 measured enthalpies of reductive elimination (of H2, CH4, SiH4 or a halogen, mostly from groups 13 and 14), ωB97M-V is off by a mean of 11 kJ/mol (3.7%), and passes the marks that were set beforehand."], "members": [{"member": "MoHF5", "ωB97M-V": -63.9, "PBE0-D3(BJ)": -53.4, "r²SCAN-D4": 12.2, "ωB97M(2)": -47.2, "CCSD(T)": -59.5}, {"member": "WHF5", "ωB97M-V": 76.8, "PBE0-D3(BJ)": 102.9, "r²SCAN-D4": 140.2, "ωB97M(2)": 82.0, "CCSD(T)": 73.5}, {"member": "RuHF5", "note": "By the learned potential, RuHF5 has a rearranged form, with 1 F–H bond formed and 1 Ru–H bond broken, that is about 272 kJ/mol lower. The values are for the intact form.", "ωB97M-V": -240.1, "PBE0-D3(BJ)": -227.9, "r²SCAN-D4": -161.6, "ωB97M(2)": -216.5, "CCSD(T)": -241.3}, {"member": "IrHF5", "ωB97M-V": -211.8, "PBE0-D3(BJ)": -179.8, "r²SCAN-D4": -123.2, "ωB97M(2)": -194.2, "CCSD(T)": -211.0}], "agreement": {"margin": 4.0, "all methods": {"on_each_member's_sign": {"agree": 3, "disagree": 1}, "on_each_pair's_order": {"agree": 6, "disagree": 0}}, "PBE0-D3(BJ) against ωB97M-V": {"on_each_member's_sign": {"agree": 4, "disagree": 0}, "on_each_pair's_order": {"agree": 6, "disagree": 0}, "mean_difference": 20.2, "mean_absolute_difference_as_percent_of_the_mean_size": 13.6, "mean_absolute_difference_in_changes_between_members_as_percent_of_their_mean_size": 7.1}, "r²SCAN-D4 against ωB97M-V": {"on_each_member's_sign": {"agree": 3, "disagree": 1}, "on_each_pair's_order": {"agree": 6, "disagree": 0}, "mean_difference": 76.7, "mean_absolute_difference_as_percent_of_the_mean_size": 51.7, "mean_absolute_difference_in_changes_between_members_as_percent_of_their_mean_size": 7.1}, "ωB97M(2) against ωB97M-V": {"on_each_member's_sign": {"agree": 4, "disagree": 0}, "on_each_pair's_order": {"agree": 6, "disagree": 0}, "mean_difference": 15.8, "mean_absolute_difference_as_percent_of_the_mean_size": 10.6, "mean_absolute_difference_in_changes_between_members_as_percent_of_their_mean_size": 5.1}, "CCSD(T) against ωB97M-V": {"on_each_member's_sign": {"agree": 4, "disagree": 0}, "on_each_pair's_order": {"agree": 6, "disagree": 0}, "mean_difference": 0.175, "mean_absolute_difference_as_percent_of_the_mean_size": 1.6, "mean_absolute_difference_in_changes_between_members_as_percent_of_their_mean_size": 2.3}}}, {"quantity": "the saddle point's enthalpy over the separate reactants at 298 K, in kJ/mol", "methods_and_checks": ["Single points, in Gaussian bases, on PBE0-D3(BJ) structures, with shared vibrational and spin–orbit terms. CCSD(T) is in a triple-zeta basis, with MP2's correction to quadruple zeta. A member may never have been made. The check that follows covers only the members that are marked as within it. A check on 9 measured activation energies (of β-hydride elimination from alkyls of B, Al and Ga, and of the decay of SiH4, Si2H6 and GeH4) missed its marks, as only 5 gave a saddle in PBE0. With ωB97M-V added for such saddles, 9 of the same cases give one, and ωB97M-V is off by a mean of 10 kJ/mol (6.3%), and most on Si2H6, whose saddle lies under its products. Its changes between like molecules are 83% off, and too few are clear for a verdict."], "members": [{"member": "MoHF5", "note": "The saddle is a singlet, and leads to products of that spin or to their complex. Reaching the triplet product needs a change of spin, and a saddle in that spin may lie lower.", "ωB97M-V": 62.7, "PBE0-D3(BJ)": 70.3, "r²SCAN-D4": 87.7, "ωB97M(2)": 67.1, "CCSD(T)": 63.7}, {"member": "WHF5", "ωB97M-V": 137.3, "PBE0-D3(BJ)": 144.2, "r²SCAN-D4": 155.9, "ωB97M(2)": 139.9, "CCSD(T)": 138.5}, {"member": "IrHF5", "ωB97M-V": 66.8, "PBE0-D3(BJ)": 76.6, "r²SCAN-D4": 89.7, "ωB97M(2)": 76.6, "CCSD(T)": 72.8}], "agreement": {"margin": 4.0, "all methods": {"on_each_member's_sign": {"agree": 3, "disagree": 0}, "on_each_pair's_order": {"agree": 2, "disagree": 0, "too_close_to_tell": 1}}, "PBE0-D3(BJ) against ωB97M-V": {"on_each_member's_sign": {"agree": 3, "disagree": 0}, "on_each_pair's_order": {"agree": 3, "disagree": 0}, "mean_difference": 8.1, "mean_absolute_difference_as_percent_of_the_mean_size": 9.1, "mean_absolute_difference_in_changes_between_members_as_percent_of_their_mean_size": 3.9}, "r²SCAN-D4 against ωB97M-V": {"on_each_member's_sign": {"agree": 3, "disagree": 0}, "on_each_pair's_order": {"agree": 2, "disagree": 0, "too_close_to_tell": 1}, "mean_difference": 22.2, "mean_absolute_difference_as_percent_of_the_mean_size": 24.9, "mean_absolute_difference_in_changes_between_members_as_percent_of_their_mean_size": 8.6}, "ωB97M(2) against ωB97M-V": {"on_each_member's_sign": {"agree": 3, "disagree": 0}, "on_each_pair's_order": {"agree": 3, "disagree": 0}, "mean_difference": 5.6, "mean_absolute_difference_as_percent_of_the_mean_size": 6.3, "mean_absolute_difference_in_changes_between_members_as_percent_of_their_mean_size": 9.7}, "CCSD(T) against ωB97M-V": {"on_each_member's_sign": {"agree": 3, "disagree": 0}, "on_each_pair's_order": {"agree": 3, "disagree": 0}, "mean_difference": 2.73, "mean_absolute_difference_as_percent_of_the_mean_size": 3.1, "mean_absolute_difference_in_changes_between_members_as_percent_of_their_mean_size": 6.7}}}]}